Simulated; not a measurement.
{"formula": "Ba7Nb3O15", "space_group": "P1", "property": "infrared spectrum", "method": {"name": "r²SCAN, from the harmonic vibrations at Γ and the Born charges, with those charges from Berry phases, and with the electronic permittivity in HSE06", "program": "dft", "known_error": "In our tests of r²SCAN on 200 measured infrared and Raman lines of 41 crystals, half of the frequencies were within 1.6% and nine in ten within 7%, soft ones worst, but no intensity was compared with a measurement; none of those tests was on a magnet."}, "notes": ["In our tests HSE06's electronic permittivity was 5% below the measured one in MnO, and 7 to 25% below PBEsol+U's in four oxides.", "By symmetry, the optical modes are 147A, seen in both Raman and infrared spectra.", "Only a few kinds of bond are examined in naming a mode's motion, so it may also stretch others.", "The lines are at their harmonic, transverse frequencies. Stability away from Γ wasn't calculated. Intensities are areas, averaged over directions and for a mole of the formula as it's written. A relative one has the largest as 100. Only the main shares of the kinetic energy are given.", "The remaining notes are on the crystal's structure and ground state.", "Where the moments lie on non-metals, the gap in r²SCAN can be far narrower than a hybrid functional's.", "r²SCAN can choose the wrong magnetic order, or give one to a crystal that really has none."], "caution": "The crystal's structure or ground state is in some doubt; see the notes after the results.", "structure": {"cell": {"a": 8.987, "b": 10.663, "c": 10.738, "alpha": 79.07, "beta": 63.9, "gamma": 64.6}, "sites": [["Ba", "1a", 0, 0, 0], ["Ba", "1a", -0.0061, 0.9224, 0.6448], ["Ba", "1a", 0.0995, 0.124, 0.2633], ["Ba", "1a", 0.1675, 0.3265, 0.835], ["Ba", "1a", 0.1804, 0.474, 0.1773], ["Ba", "1a", 0.3098, 0.5252, 0.4304], ["Ba", "1a", 0.4077, 0.7284, 0.0633], ["Ba", "1a", 0.4175, 0.9207, 0.6449], ["Ba", "1a", 0.515, 0.1332, 0.2737], ["Ba", "1a", 0.6437, 0.1739, 0.5265], ["Ba", "1a", 0.6579, 0.3199, 0.8681], ["Ba", "1a", 0.7372, 0.5119, 0.4432], ["Ba", "1a", 0.822, 0.6483, 0.7046], ["Ba", "1a", 0.8401, 0.7231, 0.054], ["Nb", "1a", 0.0919, 0.2233, 0.5716], ["Nb", "1a", 0.3157, 0.6141, 0.7525], ["Nb", "1a", 0.4338, 0.8236, 0.3511], ["Nb", "1a", 0.5085, 0.0332, 0.9501], ["Nb", "1a", 0.7314, 0.4246, 0.1328], ["Nb", "1a", 0.9431, 0.8243, 0.3522], ["O", "1a", 0.0545, 0.7586, 0.1591], ["O", "1a", 0.0704, 0.0913, 0.7311], ["O", "1a", 0.1409, 0.5768, 0.7048], ["O", "1a", 0.1515, 0.8246, 0.3567], ["O", "1a", 0.1614, 0.2972, 0.3822], ["O", "1a", 0.1377, 0.7887, 0.8294], ["O", "1a", 0.2693, 0.0048, 0.4432], ["O", "1a", 0.2915, 0.0185, 0.9771], ["O", "1a", 0.293, 0.5013, 0.9078], ["O", "1a", 0.3316, 0.1895, 0.5641], ["O", "1a", 0.3813, 0.2019, 0.0794], ["O", "1a", 0.3588, 0.7329, 0.5355], ["O", "1a", 0.4529, 0.9158, 0.1682], ["O", "1a", 0.4394, 0.4448, 0.6252], ["O", "1a", 0.4964, 0.4508, 0.1368], ["O", "1a", 0.5329, 0.1472, 0.7958], ["O", "1a", 0.5395, 0.6443, 0.2601], ["O", "1a", 0.536, 0.6278, 0.7181], ["O", "1a", 0.6429, 0.8229, 0.3479], ["O", "1a", 0.6884, 0.8589, 0.8747], ["O", "1a", 0.6594, 0.3518, 0.3224], ["O", "1a", 0.6792, 0.0709, 1.0033], ["O", "1a", 0.7525, 0.5566, 0.9732], ["O", "1a", 0.7711, 0.8898, 0.5436], ["O", "1a", 0.8507, 0.0158, 0.2854], ["O", "1a", 0.879, 0.2661, 0.0233], ["O", "1a", 0.9118, 0.4613, 0.1614], ["O", "1a", 0.9026, 0.1962, 0.5471], ["O", "1a", 0.9502, 0.3817, 0.6817], ["O", "1a", 0.9706, 0.6329, 0.4172]], "relaxed_in": "r²SCAN", "starting_structure": "a guess, made by putting other elements into another crystal's structure, and relaxing or resizing it with learned potentials"}, "values": {"infrared_active_lines": 147, "strongest_line_cm-1": 521, "its_intensity_km_per_mol": 1584, "total_intensity_km_per_mol": 22388, "highest_polar_longitudinal_frequency_cm-1": 800, "lines": [{"frequency_cm-1": 38, "symmetry": "A", "relative_intensity": 2, "raman_active": true, "kinetic_energy": "Ba 76%"}, {"frequency_cm-1": 41, "symmetry": "A", "relative_intensity": 0, "raman_active": true, "kinetic_energy": "Ba 53%, O 41%"}, {"frequency_cm-1": 42, "symmetry": "A", "relative_intensity": 2, "raman_active": true, "kinetic_energy": "Ba 80%"}, {"frequency_cm-1": 48, "symmetry": "A", "relative_intensity": 0, "raman_active": true, "kinetic_energy": "Ba 65%, O 26%"}, {"frequency_cm-1": 50, "symmetry": "A", "relative_intensity": 1, "raman_active": true, "kinetic_energy": "Ba 74%, O 23%"}, {"frequency_cm-1": 53, "symmetry": "A", "relative_intensity": 0, "raman_active": true, "kinetic_energy": "Ba 80%"}, {"frequency_cm-1": 54, "symmetry": "A", "relative_intensity": 0, "raman_active": true, "kinetic_energy": "Ba 89%"}, {"frequency_cm-1": 56, "symmetry": "A", "relative_intensity": 2, "raman_active": true, "kinetic_energy": "Ba 72%, O 21%"}, {"frequency_cm-1": 60, "symmetry": "A", "relative_intensity": 0, "raman_active": true, "kinetic_energy": "Ba 75%, O 16%"}, {"frequency_cm-1": 62, "symmetry": "A", "relative_intensity": 0, "raman_active": true, "kinetic_energy": "Ba 90%"}, {"frequency_cm-1": 64, "symmetry": "A", "relative_intensity": 0, "raman_active": true, "kinetic_energy": "Ba 88%"}, {"frequency_cm-1": 67, "symmetry": "A", "relative_intensity": 0, "raman_active": true, "kinetic_energy": "Ba 85%"}, {"frequency_cm-1": 67, "symmetry": "A", "relative_intensity": 3, "raman_active": true, "kinetic_energy": "Ba 75%, O 21%"}, {"frequency_cm-1": 70, "symmetry": "A", "relative_intensity": 0, "raman_active": true, "kinetic_energy": "Ba 80%"}, {"frequency_cm-1": 74, "symmetry": "A", "relative_intensity": 3, "raman_active": true, "kinetic_energy": "Ba 85%"}, {"frequency_cm-1": 74, "symmetry": "A", "relative_intensity": 5, "raman_active": true, "kinetic_energy": "Ba 85%"}, {"frequency_cm-1": 76, "symmetry": "A", "relative_intensity": 0, "raman_active": true, "kinetic_energy": "Ba 86%"}, {"frequency_cm-1": 78, "symmetry": "A", "relative_intensity": 11, "raman_active": true, "kinetic_energy": "Ba 77%, O 17%"}, {"frequency_cm-1": 78, "symmetry": "A", "relative_intensity": 1, "raman_active": true, "kinetic_energy": "Ba 75%"}, {"frequency_cm-1": 84, "symmetry": "A", "relative_intensity": 4, "raman_active": true, "kinetic_energy": "Ba 77%, O 16%"}, {"frequency_cm-1": 87, "symmetry": "A", "relative_intensity": 3, "raman_active": true, "kinetic_energy": "Ba 81%"}, {"frequency_cm-1": 89, "symmetry": "A", "relative_intensity": 0, "raman_active": true, "kinetic_energy": "Ba 64%, O 24%"}, {"frequency_cm-1": 91, "symmetry": "A", "relative_intensity": 3, "raman_active": true, "kinetic_energy": "Ba 81%"}, {"frequency_cm-1": 93, "symmetry": "A", "relative_intensity": 0, "raman_active": true, "kinetic_energy": "Ba 79%"}, {"frequency_cm-1": 95, "symmetry": "A", "relative_intensity": 0, "raman_active": true, "kinetic_energy": "Ba 85%"}, {"frequency_cm-1": 96, "symmetry": "A", "relative_intensity": 0, "raman_active": true, "kinetic_energy": "Ba 85%"}, {"frequency_cm-1": 97, "symmetry": "A", "relative_intensity": 0, "raman_active": true, "kinetic_energy": "Ba 79%, O 17%"}, {"frequency_cm-1": 99, "symmetry": "A", "relative_intensity": 0, "raman_active": true, "kinetic_energy": "Ba 67%, O 25%"}, {"frequency_cm-1": 100, "symmetry": "A", "relative_intensity": 0, "raman_active": true, "kinetic_energy": "Ba 62%, O 23%, Nb 16%"}, {"frequency_cm-1": 101, "symmetry": "A", "relative_intensity": 2, "raman_active": true, "kinetic_energy": "Ba 68%, O 19%"}, {"frequency_cm-1": 103, "symmetry": "A", "relative_intensity": 4, "raman_active": true, "kinetic_energy": "Ba 61%, O 23%, Nb 16%"}, {"frequency_cm-1": 105, "symmetry": "A", "relative_intensity": 0, "raman_active": true, "kinetic_energy": "Ba 73%, O 19%"}, {"frequency_cm-1": 106, "symmetry": "A", "relative_intensity": 0, "raman_active": true, "kinetic_energy": "Ba 72%, O 21%"}, {"frequency_cm-1": 109, "symmetry": "A", "relative_intensity": 3, "raman_active": true, "kinetic_energy": "Ba 65%, O 27%"}, {"frequency_cm-1": 110, "symmetry": "A", "relative_intensity": 2, "raman_active": true, "kinetic_energy": "Ba 72%, O 23%"}, {"frequency_cm-1": 115, "symmetry": "A", "relative_intensity": 5, "raman_active": true, "kinetic_energy": "Ba 52%, O 37%"}, {"frequency_cm-1": 116, "symmetry": "A", "relative_intensity": 3, "raman_active": true, "kinetic_energy": "Ba 60%, O 28%"}, {"frequency_cm-1": 116, "symmetry": "A", "relative_intensity": 2, "raman_active": true, "kinetic_energy": "Ba 57%, O 32%"}, {"frequency_cm-1": 120, "symmetry": "A", "relative_intensity": 2, "raman_active": true, "kinetic_energy": "Ba 51%, O 29%, Nb 21%"}, {"frequency_cm-1": 121, "symmetry": "A", "relative_intensity": 14, "raman_active": true, "kinetic_energy": "Ba 47%, O 39%"}, {"frequency_cm-1": 122, "symmetry": "A", "relative_intensity": 5, "raman_active": true, "kinetic_energy": "Ba 55%, O 36%"}, {"frequency_cm-1": 124, "symmetry": "A", "relative_intensity": 6, "raman_active": true, "kinetic_energy": "Ba 43%, O 41%, Nb 15%"}, {"frequency_cm-1": 125, "symmetry": "A", "relative_intensity": 21, "raman_active": true, "kinetic_energy": "Ba 50%, O 29%, Nb 21%"}, {"frequency_cm-1": 131, "symmetry": "A", "relative_intensity": 2, "raman_active": true, "kinetic_energy": "Ba 62%, Nb 19%, O 18%"}, {"frequency_cm-1": 132, "symmetry": "A", "relative_intensity": 31, "raman_active": true, "kinetic_energy": "O 45%, Ba 36%, Nb 19%"}, {"frequency_cm-1": 134, "symmetry": "A", "relative_intensity": 4, "raman_active": true, "kinetic_energy": "Ba 58%, O 33%"}, {"frequency_cm-1": 136, "symmetry": "A", "relative_intensity": 11, "raman_active": true, "kinetic_energy": "Ba 64%, O 21%, Nb 15%"}, {"frequency_cm-1": 139, "symmetry": "A", "relative_intensity": 0, "raman_active": true, "kinetic_energy": "Ba 75%, O 20%"}, {"frequency_cm-1": 141, "symmetry": "A", "relative_intensity": 0, "raman_active": true, "kinetic_energy": "Ba 49%, O 34%, Nb 17%"}, {"frequency_cm-1": 144, "symmetry": "A", "relative_intensity": 7, "raman_active": true, "kinetic_energy": "O 44%, Ba 35%, Nb 21%"}, {"frequency_cm-1": 144, "symmetry": "A", "relative_intensity": 7, "raman_active": true, "kinetic_energy": "O 42%, Ba 37%, Nb 21%"}, {"frequency_cm-1": 147, "symmetry": "A", "relative_intensity": 7, "raman_active": true, "kinetic_energy": "O 48%, Ba 40%"}, {"frequency_cm-1": 149, "symmetry": "A", "relative_intensity": 1, "raman_active": true, "kinetic_energy": "O 41%, Ba 36%, Nb 23%"}, {"frequency_cm-1": 149, "symmetry": "A", "relative_intensity": 10, "raman_active": true, "kinetic_energy": "O 48%, Nb 27%, Ba 26%"}, {"frequency_cm-1": 151, "symmetry": "A", "relative_intensity": 22, "raman_active": true, "kinetic_energy": "O 53%, Ba 32%, Nb 16%"}, {"frequency_cm-1": 152, "symmetry": "A", "relative_intensity": 3, "raman_active": true, "kinetic_energy": "O 39%, Ba 34%, Nb 27%"}, {"frequency_cm-1": 159, "symmetry": "A", "relative_intensity": 0, "raman_active": true, "kinetic_energy": "O 48%, Ba 28%, Nb 24%"}, {"frequency_cm-1": 161, "symmetry": "A", "relative_intensity": 11, "raman_active": true, "kinetic_energy": "Nb 40%, O 39%, Ba 21%", "motion": "shifts NbO₅ groups"}, {"frequency_cm-1": 165, "symmetry": "A", "relative_intensity": 9, "raman_active": true, "kinetic_energy": "O 53%, Nb 28%, Ba 19%"}, {"frequency_cm-1": 167, "symmetry": "A", "relative_intensity": 1, "raman_active": true, "kinetic_energy": "O 51%, Ba 29%, Nb 20%"}, {"frequency_cm-1": 170, "symmetry": "A", "relative_intensity": 1, "raman_active": true, "kinetic_energy": "O 54%, Ba 23%, Nb 23%"}, {"frequency_cm-1": 173, "symmetry": "A", "relative_intensity": 3, "raman_active": true, "kinetic_energy": "O 42%, Nb 34%, Ba 24%", "motion": "shifts NbO₅ groups"}, {"frequency_cm-1": 175, "symmetry": "A", "relative_intensity": 2, "raman_active": true, "kinetic_energy": "O 46%, Nb 28%, Ba 26%"}, {"frequency_cm-1": 179, "symmetry": "A", "relative_intensity": 0, "raman_active": true, "kinetic_energy": "O 59%, Nb 25%, Ba 16%"}, {"frequency_cm-1": 181, "symmetry": "A", "relative_intensity": 2, "raman_active": true, "kinetic_energy": "O 61%, Nb 24%"}, {"frequency_cm-1": 185, "symmetry": "A", "relative_intensity": 20, "raman_active": true, "kinetic_energy": "O 54%, Nb 25%, Ba 21%"}, {"frequency_cm-1": 186, "symmetry": "A", "relative_intensity": 0, "raman_active": true, "kinetic_energy": "O 77%"}, {"frequency_cm-1": 191, "symmetry": "A", "relative_intensity": 0, "raman_active": true, "kinetic_energy": "O 73%"}, {"frequency_cm-1": 194, "symmetry": "A", "relative_intensity": 0, "raman_active": true, "kinetic_energy": "O 82%", "motion": "bends NbO₅ groups"}, {"frequency_cm-1": 207, "symmetry": "A", "relative_intensity": 1, "raman_active": true, "kinetic_energy": "O 90%"}, {"frequency_cm-1": 209, "symmetry": "A", "relative_intensity": 2, "raman_active": true, "kinetic_energy": "O 93%", "motion": "turns NbO₅ groups"}, {"frequency_cm-1": 211, "symmetry": "A", "relative_intensity": 1, "raman_active": true, "kinetic_energy": "O 90%", "motion": "turns NbO₅ groups"}, {"frequency_cm-1": 216, "symmetry": "A", "relative_intensity": 5, "raman_active": true, "kinetic_energy": "O 84%", "motion": "turns NbO₅ groups"}, {"frequency_cm-1": 219, "symmetry": "A", "relative_intensity": 5, "raman_active": true, "kinetic_energy": "O 81%, Nb 17%", "motion": "bends NbO₅ groups"}, {"frequency_cm-1": 223, "symmetry": "A", "relative_intensity": 1, "raman_active": true, "kinetic_energy": "O 83%", "motion": "bends NbO₅ groups"}, {"frequency_cm-1": 225, "symmetry": "A", "relative_intensity": 0, "raman_active": true, "kinetic_energy": "O 87%"}, {"frequency_cm-1": 228, "symmetry": "A", "relative_intensity": 0, "raman_active": true, "kinetic_energy": "O 89%", "motion": "bends NbO₅ groups"}, {"frequency_cm-1": 239, "symmetry": "A", "relative_intensity": 8, "raman_active": true, "kinetic_energy": "O 93%", "motion": "bends NbO₅ groups"}, {"frequency_cm-1": 241, "symmetry": "A", "relative_intensity": 6, "raman_active": true, "kinetic_energy": "O 94%"}, {"frequency_cm-1": 247, "symmetry": "A", "relative_intensity": 2, "raman_active": true, "kinetic_energy": "O 96%", "motion": "bends NbO₅ groups"}, {"frequency_cm-1": 253, "symmetry": "A", "relative_intensity": 9, "raman_active": true, "kinetic_energy": "O 91%", "motion": "bends NbO₅ groups"}, {"frequency_cm-1": 254, "symmetry": "A", "relative_intensity": 7, "raman_active": true, "kinetic_energy": "O 82%, Nb 17%", "motion": "bends NbO₅ groups"}, {"frequency_cm-1": 257, "symmetry": "A", "relative_intensity": 7, "raman_active": true, "kinetic_energy": "O 83%", "motion": "bends NbO₅ groups"}, {"frequency_cm-1": 264, "symmetry": "A", "relative_intensity": 11, "raman_active": true, "kinetic_energy": "O 84%", "motion": "bends NbO₅ groups"}, {"frequency_cm-1": 274, "symmetry": "A", "relative_intensity": 47, "raman_active": true, "kinetic_energy": "O 80%, Nb 17%", "motion": "bends NbO₅ groups"}, {"frequency_cm-1": 277, "symmetry": "A", "relative_intensity": 11, "raman_active": true, "kinetic_energy": "O 84%", "motion": "bends NbO₅ groups"}, {"frequency_cm-1": 281, "symmetry": "A", "relative_intensity": 0, "raman_active": true, "kinetic_energy": "O 80%, Nb 19%", "motion": "bends NbO₅ groups"}, {"frequency_cm-1": 285, "symmetry": "A", "relative_intensity": 5, "raman_active": true, "kinetic_energy": "O 84%", "motion": "bends NbO₅ groups"}, {"frequency_cm-1": 297, "symmetry": "A", "relative_intensity": 33, "raman_active": true, "kinetic_energy": "O 77%, Nb 20%", "motion": "bends NbO₅ groups"}, {"frequency_cm-1": 299, "symmetry": "A", "relative_intensity": 46, "raman_active": true, "kinetic_energy": "O 76%, Nb 22%", "motion": "bends NbO₅ groups"}, {"frequency_cm-1": 302, "symmetry": "A", "relative_intensity": 11, "raman_active": true, "kinetic_energy": "O 83%, Nb 15%", "motion": "bends NbO₅ groups"}, {"frequency_cm-1": 306, "symmetry": "A", "relative_intensity": 4, "raman_active": true, "kinetic_energy": "O 83%, Nb 16%", "motion": "bends NbO₅ groups"}, {"frequency_cm-1": 309, "symmetry": "A", "relative_intensity": 5, "raman_active": true, "kinetic_energy": "O 88%", "motion": "bends NbO₅ groups"}, {"frequency_cm-1": 311, "symmetry": "A", "relative_intensity": 19, "raman_active": true, "kinetic_energy": "O 85%", "motion": "bends NbO₅ groups"}, {"frequency_cm-1": 315, "symmetry": "A", "relative_intensity": 42, "raman_active": true, "kinetic_energy": "O 76%, Nb 23%", "motion": "bends NbO₅ groups"}, {"frequency_cm-1": 321, "symmetry": "A", "relative_intensity": 0, "raman_active": true, "kinetic_energy": "O 87%", "motion": "bends NbO₅ groups"}, {"frequency_cm-1": 323, "symmetry": "A", "relative_intensity": 13, "raman_active": true, "kinetic_energy": "O 79%, Nb 19%", "motion": "bends NbO₅ groups"}, {"frequency_cm-1": 330, "symmetry": "A", "relative_intensity": 18, "raman_active": true, "kinetic_energy": "O 80%, Nb 18%", "motion": "bends NbO₅ groups"}, {"frequency_cm-1": 335, "symmetry": "A", "relative_intensity": 3, "raman_active": true, "kinetic_energy": "O 74%, Nb 23%", "motion": "bends NbO₅ groups"}, {"frequency_cm-1": 342, "symmetry": "A", "relative_intensity": 16, "raman_active": true, "kinetic_energy": "O 83%, Nb 15%", "motion": "bends NbO₅ groups"}, {"frequency_cm-1": 346, "symmetry": "A", "relative_intensity": 9, "raman_active": true, "kinetic_energy": "O 79%, Nb 20%", "motion": "bends NbO₅ groups"}, {"frequency_cm-1": 347, "symmetry": "A", "relative_intensity": 0, "raman_active": true, "kinetic_energy": "O 87%", "motion": "bends NbO₅ groups"}, {"frequency_cm-1": 354, "symmetry": "A", "relative_intensity": 6, "raman_active": true, "kinetic_energy": "O 89%", "motion": "bends NbO₅ groups"}, {"frequency_cm-1": 356, "symmetry": "A", "relative_intensity": 2, "raman_active": true, "kinetic_energy": "O 84%, Nb 15%", "motion": "bends NbO₅ groups"}, {"frequency_cm-1": 360, "symmetry": "A", "relative_intensity": 6, "raman_active": true, "kinetic_energy": "O 88%", "motion": "bends NbO₅ groups"}, {"frequency_cm-1": 363, "symmetry": "A", "relative_intensity": 2, "raman_active": true, "kinetic_energy": "O 84%", "motion": "bends NbO₅ groups"}, {"frequency_cm-1": 365, "symmetry": "A", "relative_intensity": 3, "raman_active": true, "kinetic_energy": "O 85%", "motion": "bends NbO₅ groups"}, {"frequency_cm-1": 374, "symmetry": "A", "relative_intensity": 1, "raman_active": true, "kinetic_energy": "O 89%", "motion": "bends NbO₅ groups"}, {"frequency_cm-1": 380, "symmetry": "A", "relative_intensity": 8, "raman_active": true, "kinetic_energy": "O 93%", "motion": "bends NbO₅ groups"}, {"frequency_cm-1": 390, "symmetry": "A", "relative_intensity": 0, "raman_active": true, "kinetic_energy": "O 90%", "motion": "bends NbO₅ groups"}, {"frequency_cm-1": 399, "symmetry": "A", "relative_intensity": 2, "raman_active": true, "kinetic_energy": "O 90%", "motion": "bends NbO₅ groups"}, {"frequency_cm-1": 405, "symmetry": "A", "relative_intensity": 3, "raman_active": true, "kinetic_energy": "O 93%", "motion": "bends NbO₅ groups"}, {"frequency_cm-1": 406, "symmetry": "A", "relative_intensity": 3, "raman_active": true, "kinetic_energy": "O 93%", "motion": "bends NbO₅ groups"}, {"frequency_cm-1": 408, "symmetry": "A", "relative_intensity": 2, "raman_active": true, "kinetic_energy": "O 90%", "motion": "bends NbO₅ groups"}, {"frequency_cm-1": 412, "symmetry": "A", "relative_intensity": 0, "raman_active": true, "kinetic_energy": "O 98%", "motion": "bends NbO₅ groups"}, {"frequency_cm-1": 415, "symmetry": "A", "relative_intensity": 0, "raman_active": true, "kinetic_energy": "O 99%", "motion": "bends NbO₅ groups"}, {"frequency_cm-1": 424, "symmetry": "A", "relative_intensity": 3, "raman_active": true, "kinetic_energy": "O 99%", "motion": "stretches Nb–O antisymmetrically"}, {"frequency_cm-1": 427, "symmetry": "A", "relative_intensity": 1, "raman_active": true, "kinetic_energy": "O 99%", "motion": "stretches Nb–O antisymmetrically"}, {"frequency_cm-1": 436, "symmetry": "A", "relative_intensity": 0, "raman_active": true, "kinetic_energy": "O 99%", "motion": "bends NbO₅ groups"}, {"frequency_cm-1": 482, "symmetry": "A", "relative_intensity": 51, "raman_active": true, "kinetic_energy": "O 88%", "motion": "stretches Nb–O antisymmetrically"}, {"frequency_cm-1": 491, "symmetry": "A", "relative_intensity": 1, "raman_active": true, "kinetic_energy": "O 89%", "motion": "stretches Nb–O antisymmetrically"}, {"frequency_cm-1": 493, "symmetry": "A", "relative_intensity": 70, "raman_active": true, "kinetic_energy": "O 88%", "motion": "stretches Nb–O antisymmetrically"}, {"frequency_cm-1": 494, "symmetry": "A", "relative_intensity": 44, "raman_active": true, "kinetic_energy": "O 87%", "motion": "stretches Nb–O antisymmetrically"}, {"frequency_cm-1": 499, "symmetry": "A", "relative_intensity": 3, "raman_active": true, "kinetic_energy": "O 90%", "motion": "stretches Nb–O antisymmetrically"}, {"frequency_cm-1": 507, "symmetry": "A", "relative_intensity": 16, "raman_active": true, "kinetic_energy": "O 88%", "motion": "stretches Nb–O antisymmetrically"}, {"frequency_cm-1": 512, "symmetry": "A", "relative_intensity": 0, "raman_active": true, "kinetic_energy": "O 93%", "motion": "stretches Nb–O antisymmetrically"}, {"frequency_cm-1": 521, "symmetry": "A", "relative_intensity": 52, "raman_active": true, "kinetic_energy": "O 92%", "motion": "stretches Nb–O antisymmetrically"}, {"frequency_cm-1": 521, "symmetry": "A", "relative_intensity": 100, "raman_active": true, "kinetic_energy": "O 89%", "motion": "stretches Nb–O antisymmetrically"}, {"frequency_cm-1": 529, "symmetry": "A", "relative_intensity": 35, "raman_active": true, "kinetic_energy": "O 82%, Nb 17%", "motion": "stretches Nb–O antisymmetrically"}, {"frequency_cm-1": 533, "symmetry": "A", "relative_intensity": 2, "raman_active": true, "kinetic_energy": "O 97%", "motion": "stretches Nb–O antisymmetrically"}, {"frequency_cm-1": 550, "symmetry": "A", "relative_intensity": 49, "raman_active": true, "kinetic_energy": "O 86%", "motion": "stretches Nb–O antisymmetrically"}, {"frequency_cm-1": 551, "symmetry": "A", "relative_intensity": 47, "raman_active": true, "kinetic_energy": "O 86%", "motion": "stretches Nb–O antisymmetrically"}, {"frequency_cm-1": 584, "symmetry": "A", "relative_intensity": 61, "raman_active": true, "kinetic_energy": "O 91%", "motion": "stretches Nb–O antisymmetrically"}, {"frequency_cm-1": 591, "symmetry": "A", "relative_intensity": 46, "raman_active": true, "kinetic_energy": "O 90%", "motion": "stretches Nb–O antisymmetrically"}, {"frequency_cm-1": 627, "symmetry": "A", "relative_intensity": 3, "raman_active": true, "kinetic_energy": "O 87%", "motion": "stretches Nb–O antisymmetrically"}, {"frequency_cm-1": 628, "symmetry": "A", "relative_intensity": 72, "raman_active": true, "kinetic_energy": "O 86%", "motion": "stretches Nb–O antisymmetrically"}, {"frequency_cm-1": 639, "symmetry": "A", "relative_intensity": 11, "raman_active": true, "kinetic_energy": "O 87%", "motion": "stretches Nb–O"}, {"frequency_cm-1": 667, "symmetry": "A", "relative_intensity": 2, "raman_active": true, "kinetic_energy": "O 87%", "motion": "stretches Nb–O antisymmetrically"}, {"frequency_cm-1": 668, "symmetry": "A", "relative_intensity": 39, "raman_active": true, "kinetic_energy": "O 90%", "motion": "stretches Nb–O antisymmetrically"}, {"frequency_cm-1": 686, "symmetry": "A", "relative_intensity": 17, "raman_active": true, "kinetic_energy": "O 89%", "motion": "stretches Nb–O antisymmetrically"}, {"frequency_cm-1": 695, "symmetry": "A", "relative_intensity": 0, "raman_active": true, "kinetic_energy": "O 88%", "motion": "stretches Nb–O antisymmetrically"}, {"frequency_cm-1": 705, "symmetry": "A", "relative_intensity": 0, "raman_active": true, "kinetic_energy": "O 99%", "motion": "stretches Nb–O symmetrically"}, {"frequency_cm-1": 768, "symmetry": "A", "relative_intensity": 0, "raman_active": true, "kinetic_energy": "O 94%", "motion": "stretches Nb–O"}, {"frequency_cm-1": 771, "symmetry": "A", "relative_intensity": 0, "raman_active": true, "kinetic_energy": "O 96%", "motion": "stretches Nb–O"}, {"frequency_cm-1": 776, "symmetry": "A", "relative_intensity": 10, "raman_active": true, "kinetic_energy": "O 95%", "motion": "stretches Nb–O"}, {"frequency_cm-1": 784, "symmetry": "A", "relative_intensity": 0, "raman_active": true, "kinetic_energy": "O 97%", "motion": "stretches Nb–O"}, {"frequency_cm-1": 789, "symmetry": "A", "relative_intensity": 15, "raman_active": true, "kinetic_energy": "O 95%", "motion": "stretches Nb–O"}]}, "ground_state": {"method": "r²SCAN", "program": "dft", "energy_above_hull_meV_per_atom": 24, "magnetic_order": "ferromagnetic", "kind_of_order_is_decided_in_this_method": false}, "notes_on_the_results": {"notes": ["The Born charges, as means over directions and each element's atoms, are 2.83 for Ba, 5.23 for Nb and −2.37 for O. A line's dipole needn't follow from the mean Born charges, since their principal values run from 2.34 to 3.43 for Ba, from 2.94 to 6.15 for Nb and from −4.27 to −0.99 for O.", "The remaining notes are on the crystal's structure and ground state.", "The magnetic order is undecided, since the lowest states are too close to rank with confidence."]}, "run_times": {"this_property": ["r²SCAN finite-difference Γ-point phonons with their ground state (50 atoms, 36 k-points, spin-polarised): 2.8 h on 16 vCPUs (AMD EPYC).", "r²SCAN single point with Berry-phase polarisation, 301 runs (50 atoms, 80 k-points, spin-polarised): 81 s to 11 min each on 16 vCPUs, summing to 16 h.", "HSE06 single point (50 atoms, 12 k-points, spin-polarised): 1.9 min on 16 vCPUs (AMD EPYC).", "HSE06 DFPT permittivity and Born charges with their ground state (50 atoms, 12 k-points, further k-points of its own for the field's response, spin-polarised): 22 min on 32 vCPUs (AMD EPYC).", "Together these used 306 vCPU-hours."]}}